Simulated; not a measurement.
{"formula": "NaSrBO3", "space_group": "P2_1/c", "property": "orbital make-up of the electronic states", "method": {"name": "r²SCAN, with Löwdin's projections of the states", "program": "our DFT code", "known_error": "In our tests on 61 crystals, our DFT code and VASP agreed within 0.05 eV on a centre and 1 point on a share nine times in ten, but another choice of orbitals often changes a share by 10 to 60% of itself, and typically moves a centre by 0.1 eV, or by 0.3 for an early metal's d and 0.7 for a metal's p."}, "notes": ["Our DFT code projects the states on free atoms' orbitals, made orthogonal by Löwdin's method, and our own script averages over energy, so counts and shares are approximate.", "A shell's centre is the mean energy of the middle 80% of its filled states, over all its element's atoms, and its marks are the means around their 10% and 90% points. Its count includes its share of the bonds, so a formally empty shell has one too.", "What a shell has below the lowest energy that is counted, as in the 2s bands of N, O and F, is left out, so its count can be short.", "Energies are from the valence-band top, and states are counted down to −12 eV. A shell may have gaps between its marks, so its centre is a mean and needn't be a level. Weight in a distant band can pull a mark far out, and the centre too.", "The shares of the highest filled and the lowest empty state are means over any states that are degenerate with them. Those within 0.3 eV can differ, since a flatter band nearby can outweigh that state.", "The empty d shell of Sr is projected on for the shares, and not for the counts.", "The d shell of Sr is wide enough to take in part of the neighbours' states, so its weight in the filled states can be too high.", "The remaining notes are on the crystal's structure and ground state.", "The gap in r²SCAN is typically 20 to 30% too narrow, by our tests."], "caution": "Some of these results are doubtful; see the notes after them.", "values": {"filled_shells": {"B 2p": {"electrons_per_atom": 1.1, "centre_eV": -3.99, "lower_mark_eV": -4.5, "upper_mark_eV": -3.5}, "O 2p": {"electrons_per_atom": 5.1, "centre_eV": -2.29, "lower_mark_eV": -4.8, "upper_mark_eV": -0.5}}, "shares_within_0.3_eV_of_the_valence_band_top_percent": {"O 2p": 95, "Sr 4d": 4, "the rest": 1}, "shares_within_0.3_eV_of_the_conduction_band_bottom_percent": {"Sr 4d": 24, "O 2p": 5, "B 2p": 3, "the rest": 67}, "shares_of_the_highest_filled_state_percent": {"O 2p": 98, "Sr 4d": 1, "the rest": 1}, "shares_of_the_lowest_empty_state_percent": {"Sr 4d": 21, "O 2p": 3, "B 2p": 2, "the rest": 74}}, "structure": {"cell": {"a": 5.32, "b": 9.24, "c": 6.033, "beta": 100.67}, "sites": [["Na", "4e", 0.2432, 0.2415, 0.4648], ["Sr", "4e", 0.2537, 0.5858, 0.2832], ["B", "4e", 0.2523, 0.5808, 0.7612], ["O", "4e", 0.0705, 0.645, 0.8647], ["O", "4e", 0.2275, 0.0607, 0.1882], ["O", "4e", 0.4599, 0.6581, 0.7175]], "relaxed_in": "r²SCAN", "starting_structure": "a calculated one from the Materials Project"}, "ground_state": {"method": "r²SCAN", "program": "our DFT code", "energy_above_hull_meV_per_atom": 0, "magnetic_order": "none"}, "notes_on_the_results": {"notes": ["The rest of the states lies in shells that aren't named, such as most elements' outer s, or in no orbital, as between the atoms. At the conduction-band bottom it is so large that the named shells are a poor description. Most metals' empty p shells aren't projected on, so their neighbours' counts and shares take in part of that weight."]}, "run_times": {"this_property": ["Our DFT code, r²SCAN single point with density of states, 2 runs (24 atoms, 75 k-points, 660-point k-mesh for the density of states): 39 to 41 s each on 16 vCPUs (AMD EPYC).", "Of these, the runs added for the analysis of the shells (methods run: r²SCAN) used 11 vCPU-minutes.", "Of these, the runs added for the analysis of the band edges (methods run: r²SCAN) used 10 vCPU-minutes.", "A calculation may also rest on runs that weren't added for it."]}}